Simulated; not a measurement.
{"formula": "C8H8O2", "space_group": "P2_1/c", "property": "doping limits", "method": {"name": "r²SCAN+rVV10 supercells of the charged native defects, at one k-point, corrected for their size, and set against HSE06's band edges", "program": "VASP 6.6.1, with our DFT code for the band edges and the permittivity, and pydefect 0.10.1 for the correction", "known_error": "Where two crystals' limits differed by 0.75 eV or more, the one with the lower value had reached the higher measured carrier density in 26 of 26 p-type pairs, mostly against three oxides, and 36 of 47 n-type ones, and in wide gaps the limits can be too hopeful by 0.7 eV or more."}, "notes": ["A limit is the Fermi level at which the first of these native defects costs nothing, and says nothing of whether a dopant dissolves or is shallow.", "The remaining notes are on the crystal's structure and ground state.", "In a crystal of molecules, the gap in r²SCAN+rVV10 was typically 35 to 45% narrower than by G₀W₀ in our tests."], "caution": "Some of these results are doubtful; see the notes after them.", "values": {"host_band_gap_eV": 3.69, "p_type_limit_above_valence_band_eV": null, "n_type_limit_below_conduction_band_eV": null, "growth_for_these_limits": "the only one that competing phases leave"}, "structure": {"cell": {"a": 7.35, "b": 8.375, "c": 10.634, "beta": 93.59}, "sites": [["C", "4e", 0.1128, 0.1724, 0.3382], ["C", "4e", 0.1567, 0.0202, 0.3786], ["C", "4e", 0.1624, 0.1965, 0.9147], ["C", "4e", 0.2496, 0.5066, 0.996], ["C", "4e", 0.2574, 0.2208, 0.0315], ["C", "4e", 0.2855, 0.6715, 0.0369], ["C", "4e", 0.2988, 0.1256, 0.5715], ["C", "4e", 0.3763, 0.7026, 0.1647], ["H", "4e", 0.0399, 0.1925, 0.2479], ["H", "4e", 0.1162, 0.581, 0.8201], ["H", "4e", 0.1652, 0.5343, 0.4275], ["H", "4e", 0.2953, 0.1187, 0.0902], ["H", "4e", 0.2977, 0.6513, 0.2387], ["H", "4e", 0.3692, 0.1085, 0.6631], ["H", "4e", 0.3891, 0.6691, 0.6791], ["H", "4e", 0.5117, 0.6478, 0.1725], ["O", "4e", 0.1147, 0.0512, 0.872], ["O", "4e", 0.24, 0.7164, 0.4665]], "relaxed_in": "r²SCAN+rVV10", "starting_structure": "a measured one from the Crystallography Open Database"}, "ground_state": {"method": "r²SCAN+rVV10", "program": "our DFT code", "energy_above_hull_meV_per_atom": 169, "magnetic_order": "none"}, "notes_on_the_results": {"notes": ["The limits are from vacancies of C, H and O; interstitial C, H and O; the antisites C on H, C on O, H on C, H on O, O on C and O on H. Of the sites of C and H, only three each were calculated. Net charges are in brackets, with any spin. The elements' usual charges are no guide here, so each is taken with its electrons paired at growing charges of both signs, up to one that is too great for it, and beyond 4 only as far as its ions' full charges lead. Unpaired electrons are tried where one of those states has a level for them. A listed state needn't be the defect's stable one anywhere in the gap, and at a high charge may include carriers that the host traps beside it. A defect that rebuilds its bonds in a way that wasn't calculated may cost less, which would make a limit too hopeful. The supercell has 144 atoms, and its images lie 11.1 Å apart. There, at one mean-value k-point, away from Γ, VASP relaxed 268 defect structures with PBEsol, and then, with r²SCAN+rVV10, each defect's best at each charge that it held. A relaxation stops, often at its first step in the second functional, once it is predicted to gain under 4 meV more in the first or 8 meV in the second, and that gain is counted. One that runs out of steps may have up to 50 meV left. The size correction (after Kumagai and Oba) uses a static permittivity of 2.7 to 4.7 by axis.", "Aligned by the mean electrostatic potential, HSE06's valence-band top lies 0.36 eV below r²SCAN+rVV10's, and its conduction-band bottom 0.40 eV above r²SCAN+rVV10's, whose gap is 2.93 eV with the supercell's settings. HSE06 can make a gap this wide too narrow, and both limits too hopeful. In our tests the limits were up to 0.7 eV too hopeful in main-group oxides and nitrides, and the gaps fell shortest in salts, while those of titanates and a tantalate were about right. The chemical potentials are bounded by the crystal's competing phases, calculated in our DFT code with r²SCAN+rVV10 at 0 K, and by H₂ and O₂ at 1000 K and 1 bar, with free energies from CODATA and the NIST-JANAF tables. Any lower form of its own formula is ignored. These energies put the crystal 169 meV per atom above its competing phases of other formulas, so it is taken as level with them, which narrows the chemical potentials' range or fixes them. No growth is in equilibrium with so unstable a crystal. Its own atoms' chemical potentials are on average 0.17 eV higher than those that are used, and one element's may be many times that, which could shift a limit either way.", "p-type limit: not settled, since the atoms didn't settle around one form of H on C (+), which might pin first. The structures that did settle put it at 1.05 eV or more, counted from the valence-band top into the gap. With the Fermi level at that value, H on O (+) costs nothing. This is with chemical potentials, counted from the elements at 0 K, of 0.00 eV for C, −0.32 eV for H and −2.56 eV for O, in equilibrium with elemental C, solid CH₄ from the Materials Project and solid H₂O from the Materials Project. By these energies the crystal can't form from H₂ and O₂ at 1000 K and 1 bar (−0.71 eV for H and −1.10 eV for O).", "In that growth, with the Fermi level at the valence-band top, the formation energies, in the order in which the donors would pin it, are −1.05 eV for H on O (+), −0.72 eV for interstitial H (+), 0.61 eV for O on C (2+), 0.32 eV for H on C (+), 2.27 eV for interstitial C (2+), 1.48 eV for the H vacancy (+), 1.51 eV for O on H (+), 1.88 eV for interstitial C (+, spin 1/2), 5.00 eV for interstitial O (2+), 3.77 eV for C on H (+) and 4.09 eV for interstitial O (+, spin 1/2). Where a defect costs more at a greater charge, by these energies it never takes that charge with the Fermi level in the gap. For the C vacancy (2+), a lower form of the H vacancy (+), the O vacancy (2+), a lower form of C on H (+), C on H (3+), C on O (2+), H on C (3+), a lower form of O on C (2+) and O on C (+) there is only a rough estimate from PBEsol, by which each would pin the Fermi level later. H on O (+) has 1 C at 1.09 Å, where O had 1 H at 0.99 Å (of which 1 H is now 2.19 Å away), and lies 0.5 Å off the site, and one H atom has moved 1.3 Å away from the defect's site.", "n-type limit: not settled, since the atoms didn't settle around the O vacancy (2−), one form of interstitial O (2−) and C on O (2−), which might pin first. The structures that did settle put it at 0.01 eV or more, counted from the conduction-band bottom into the gap. With the Fermi level at that value, the H vacancy (−) costs nothing. This is in the same growth.", "In that growth, with the Fermi level at the conduction-band bottom, the formation energies, in the order in which the acceptors would pin it, are −0.01 eV for the H vacancy (−), 0.14 eV for H on C (−), 0.37 eV for O on H (−), 0.46 eV for interstitial H (−), 2.09 eV for interstitial O (2−), 2.29 eV for interstitial C (2−), 1.19 eV for interstitial C (−, spin 1/2), 1.66 eV for H on O (−), 2.15 eV for interstitial O (−, spin 1/2), 4.86 eV for O on C (2−), 3.34 eV for O on C (−, spin 1/2) and 4.38 eV for C on H (−, spin 1). Where a defect costs more at a greater charge, by these energies it never takes that charge with the Fermi level in the gap. For the C vacancy (2−) and a lower form of C on H (−, spin 1) there is only a rough estimate from PBEsol, by which each would pin the Fermi level later. Around the H vacancy (−), its nearest C (at first 1.09 Å away) moves about 0.45 Å outwards, and one H and one O have formed a bond of 1.03 Å.", "The C vacancy (4+), the C vacancy (3+), the H vacancy (3+), the H vacancy (2+), the O vacancy (4+), the O vacancy (3+), interstitial C (4+), interstitial C (3+), interstitial H (3+), interstitial H (2+), interstitial O (4+), interstitial O (3+), C on H (2+), C on O (4+), C on O (3+), H on C (5+), H on C (2+), H on C (4+), H on O (3+), H on O (2+), O on C (4+), O on C (3+), O on H (3+) and O on H (2+) are left out, since each doesn't hold that charge here, and takes electrons from the valence band or from distant atoms. The C vacancy (4−), the C vacancy (3−), the H vacancy (3−), the H vacancy (2−), the O vacancy (4−), the O vacancy (3−), interstitial C (4−), interstitial C (3−), interstitial H (3−), interstitial H (2−), interstitial O (4−), interstitial O (3−), C on H (3−), C on H (2−), C on O (4−), C on O (3−), H on C (3−), H on C (2−), H on O (3−), H on O (2−), O on C (4−), O on C (3−), O on H (3−) and O on H (2−) are left out, since each doesn't hold that charge here, and gives electrons to the conduction band or to distant atoms. Whether a defect holds a charge was tested only in PBEsol or r²SCAN, so a state that is left out might be held with the Fermi level between r²SCAN's band edge and HSE06's. A hole or an electron in a wide orbital that is made of a band's own states is taken to move with that band's edge from r²SCAN to HSE06. The formation energies above include that change, which is 0.79 eV for interstitial C (2−), 0.40 eV for interstitial C (−, spin 1/2), 0.79 eV for H on O (−) and 0.79 eV for O on C (2−).", "The remaining notes are on the crystal's structure and ground state.", "Its volume ends 5% smaller than in the measured structure from which it began. The calculation leaves out thermal and zero-point expansion."]}, "run_times": {"this_property": ["Our DFT code, r²SCAN single point, 2 runs (72 atoms): 7 s (18 k-points) and 13 s (60 k-points) on 16 vCPUs (AMD EPYC).", "Our DFT code, r²SCAN single point with band energies, 3 runs (72 atoms): from 7 s (36 k-points, bands at 4 k-points) to 21 s (18 k-points, bands at 68 k-points) on 16 vCPUs (AMD EPYC), summing to 36 s.", "Our DFT code, HSE06 single point (72 atoms, 18 k-points): 1.9 min on 32 vCPUs (AMD EPYC).", "Our DFT code, r²SCAN DFPT Γ-point phonons, permittivity and Born charges with their ground state (72 atoms, 24 k-points, further k-points of its own for the field's response): 3.5 min on 16 vCPUs (AMD EPYC).", "pydefect, finite-size charge corrections, 292 runs: 2 to 4 s each on 4 vCPUs, summing to 13 min.", "Our DFT code, r²SCAN DFPT permittivity and Born charges with their ground state (72 atoms, 24 k-points, further k-points of its own for the field's response): 47 s on 16 vCPUs (Intel Xeon).", "Our DFT code, RPA@r²SCAN dielectric matrix at one q-point with its ground state (72 atoms, 2 k-points, 2,725 empty bands, 100 eV screening cutoff): 8.3 min on 16 vCPUs (Intel Xeon).", "Our DFT code, DD-RSH-CAM single point (72 atoms, 18 k-points): 2.6 min on 32 vCPUs (AMD EPYC).", "Its runs, timed or not, include those on the perfect crystal, and any on an element, but not those behind its hull of competing phases."]}}